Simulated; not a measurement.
{"material": "Y₃Ge₅ on 6H-SiC(000-1)", "family": "contacts to silicon carbide", "design": {"semiconductor": "6H-SiC", "face": "(000-1)", "contact": "Y3Ge5"}, "name": "Y₃Ge₅ on 6H-SiC(000-1)", "semiconductor": "6H-SiC", "semiconductor_face": "(000-1)", "contact": "Y3Ge5", "contact_structure": "AlB₂ type with ordered vacancies", "contact_space_group": "P-62m", "spin": "none, so any magnetic order is left out", "terminating_element": null, "segregated_element": null, "method": "Periodic cells of alternating semiconductor and contact, each with two interfaces and its own orientation of the contact, which takes the strain. The learned potential PET-MAD chose each cell's endings and arrangement. Our DFT code then relaxed all but the semiconductor's middle in r²SCAN (PAW, 480 eV). A barrier joins r²SCAN's Fermi level to the bulk's HSE06 band edges through the electrostatic potential in that middle, with spin–orbit coupling in the valence edge. It is the named face's, and the interface energy is the mean of that face's and the opposite one's. The interface energy is against the bulk semiconductor and the strained contact, whose strain energy is the learned potential's, at the chemical potentials given, which are in the middle of any range that is left free, and against the pure element for any added atoms. That with no reservoir has each cell at the potentials that favour it least, of those that the two crystals allow. A relaxation has settled once its forces are under 0.12 eV/Å and the next step promises under 0.03 eV, or once they are under 0.35 eV/Å and two steps have gained under 0.03 eV.", "check_against_measurements": {"summary": "This method failed its comparison with measurements on such contacts. Against 8 published barriers of cleanly laid or reacted contacts on bare 6H-SiC, it was 0.39 eV off (root mean square), and 0.18 eV too high on average. Seven more, on oxygen-covered 3C-SiC, were 0.71 eV too low. Over all 15, the difference between two contacts was 0.51 eV off, which is worse than the 0.41 eV of predicting none, and had the right sign in only 12 of 23 pairs that differ by 0.2 eV or more. Most compounds, and interface energies, are unchecked. The calculated gaps are 0.11 to 0.14 eV under the measured ones in Hara's thesis (Kyoto University). So these values are this method's, and aren't known to be a real contact's.", "properties": {}}, "notes": ["on this polar face the barrier is rough, as the potential's slope in the semiconductor's middle is followed in a straight line to the face", "every interface is clean and at 0 K; the search lets the outer 3 to 4 Å of each crystal mix, which for a reactive metal can take up most or all of the contact, as that may be only 11 Å thick", "the search is short and can miss the lowest arrangement, and the barriers have no image lowering or band bending", "the k-mesh is shifted to leave out the zone's centre, so states at a band's very edge aren't sampled; a negative barrier means that the Fermi level lies in the band, and its size is rough", "VASP supplied the band edges' small steps from the k-mesh to the true extrema, and the spin–orbit shift", "the search could add or remove outer atoms, so the element that meets the contact needn't be the one that usually ends this face"], "caution": "Some of these results are doubtful; see the notes after them.", "electron_barrier_eV": 2.48, "hole_barrier_eV": 0.43, "hse06_band_gap_eV": 2.91, "interface_energy_J_per_m2": 1.72, "interface_energy_with_no_reservoir_J_per_m2": 1.95, "values_are": "means over the cells", "cells_without_a_result": 0, "barrier_standard_error_eV": 0.25, "barrier_standard_error_is": "from these cells' scatter", "chemical_potentials_against_the_elements_eV": {"Si": -0.36, "C": -0.36, "Y": -1.02, "Ge": -0.61}, "cells": [{"contact_face": "(11-21)", "contact_strains_percent": [3.0, -1.6], "area_angstrom2": 65.6, "formula": "C72Ge23Si72Y15", "electron_barrier_eV": 2.22, "hole_barrier_eV": 0.69, "interface_energy_J_per_m2": 1.64, "rough_electron_barrier_at_the_opposite_face_eV": 0.96, "k_mesh": [4, 4, 1], "largest_force_eV_per_angstrom": 0.034, "relaxation_settled": true, "thickest_mixed_layer_angstrom": 0.0, "contact_atoms": 38, "contact_atoms_over_3.6_angstrom_from_the_semiconductors": 24, "structure_from_the_learned_potential": {"lattice_angstrom": [[6.153, 5.329, 0.0], [-6.153, 5.329, 0.0], [-5.042, -0.518, 36.052]], "species": ["Y", "Y", "Y", "Ge", "Ge", "Ge", "Y", "Ge", "Y", "Y", "Ge", "Ge", "Si", "Si", "Si", "Si", "Si", "Si", "Si", "Si", "C", "C", "C", "C", "C", "C", "C", "C", "Si", "Si", "Si", "Si", "Si", "Si", "Si", "Si", "C", "C", "C", "C", "C", "C", "C", "C", "Si", "Si", "Si", "Si", "Si", "Si", "Si", "Si", "C", "C", "C", "C", "C", "C", "C", "C", "Si", "Si", "Si", "Si", "Si", "Si", "Si", "Si", "C", "C", "C", "C", "C", "C", "C", "C", "Si", "Si", "Si", "Si", "Si", "Si", "Si", "Si", "C", "C", "C", "C", "C", "C", "C", "C", "Si", "Si", "Si", "Si", "Si", "Si", "Si", "Si", "C", "C", "C", "C", "C", "C", "C", "C", "Si", "Si", "Si", "Si", "Si", "Si", "Si", "Si", "C", "C", "C", "C", "C", "C", "C", "C", "Si", "Si", "Si", "Si", "Si", "Si", "Si", "Si", "C", "C", "C", "C", "C", "C", "C", "C", "Si", "Si", "Si", "Si", "Si", "Si", "Si", "Si", "C", "C", "C", "C", "C", "C", "C", "C", "Ge", "Ge", "Y", "Y", "Ge", "Ge", "Y", "Ge", "Y", "Y", "Y", "Ge", "Ge", "Ge", "Ge", "Ge", "Ge", "Ge", "Y", "Y", "Y", "Ge", "Ge", "Ge", "Ge", "Ge"], "cartesian_positions_angstrom": [[1.965, 5.436, -15.618], [-2.052, 5.516, -15.516], [-0.186, 0.181, -15.429], [-2.248, 8.585, -15.054], [-0.007, 3.268, -15.011], [-4.344, 4.681, -13.09], [1.93, 2.393, -13.032], [4.405, 4.854, -12.953], [-0.027, 7.769, -13.092], [-2.091, 2.515, -13.018], [2.01, 5.611, -12.545], [-2.039, 5.609, -12.526], [-4.618, 4.459, -10.532], [-0.011, 1.833, -10.533], [4.628, 4.44, -10.44], [1.559, 4.498, -10.35], [-3.011, 7.044, -10.356], [-1.562, 4.5, -10.348], [3.007, 7.028, -10.338], [-0.003, 7.044, -10.325], [0.012, 8.889, -9.833], [-3.1, 3.539, -9.836], [3.096, 3.545, -9.812], [4.62, 6.216, -9.818], [-4.626, 6.224, -9.844], [-0.001, 3.595, -9.809], [1.519, 6.21, -9.617], [-1.527, 6.215, -9.621], [-4.619, 6.217, -7.916], [4.619, 6.217, -7.897], [0.008, 8.889, -7.899], [-3.09, 3.551, -7.893], [0.0, 3.563, -7.886], [3.088, 3.551, -7.878], [1.534, 6.212, -7.779], [-1.534, 6.213, -7.783], [0.003, 0.006, -7.281], [-1.541, 2.668, -7.283], [1.54, 2.664, -7.283], [1.535, 8.007, -7.243], [-3.095, 5.323, -7.254], [-1.528, 8.009, -7.247], [3.093, 5.323, -7.245], [-0.0, 5.314, -7.202], [-3.086, 5.327, -5.35], [-1.533, 8.002, -5.346], [-1.539, 2.664, -5.364], [0.001, 5.319, -5.324], [1.538, 8.004, -5.343], [0.003, 0.004, -5.365], [1.541, 2.663, -5.364], [3.086, 5.326, -5.344], [-4.618, 6.22, -4.728], [3.077, 3.551, -4.723], [-3.073, 3.553, -4.723], [-1.542, 6.218, -4.723], [0.0, 8.89, -4.721], [4.62, 6.218, -4.729], [0.001, 3.541, -4.722], [1.542, 6.22, -4.722], [-4.615, 6.217, -2.831], [3.077, 3.553, -2.831], [-3.077, 3.553, -2.831], [-1.538, 6.217, -2.831], [0.0, 8.882, -2.831], [4.615, 6.217, -2.831], [0.0, 3.553, -2.831], [1.538, 6.217, -2.831], [0.0, 1.776, -2.204], [1.538, 4.441, -2.204], [-4.615, 4.441, -2.204], [-3.077, 7.105, -2.204], [4.615, 4.441, -2.204], [3.077, 7.105, -2.204], [-1.538, 4.441, -2.204], [0.0, 7.105, -2.204], [0.0, 1.776, -0.317], [1.538, 4.441, -0.317], [-4.615, 4.441, -0.317], [-3.077, 7.105, -0.317], [4.615, 4.441, -0.317], [3.077, 7.105, -0.317], [-1.538, 4.441, -0.317], [0.0, 7.105, -0.317], [-3.077, 5.329, 0.307], [-1.538, 7.993, 0.307], [-1.538, 2.664, 0.307], [0.0, 5.329, 0.307], [1.538, 7.993, 0.307], [0.0, 0.0, 0.307], [1.538, 2.664, 0.307], [3.077, 5.329, 0.307], [-3.077, 5.329, 2.2], [-1.538, 7.993, 2.2], [-1.538, 2.664, 2.2], [0.0, 5.329, 2.2], [1.538, 7.993, 2.2], [0.0, 0.0, 2.2], [1.538, 2.664, 2.2], [3.077, 5.329, 2.2], [0.0, 1.776, 2.831], [1.538, 4.441, 2.831], [-4.615, 4.441, 2.831], [-3.077, 7.105, 2.831], [4.615, 4.441, 2.831], [3.077, 7.105, 2.831], [-1.538, 4.441, 2.831], [0.0, 7.105, 2.831], [-0.003, 1.774, 4.727], [1.536, 4.439, 4.727], [-4.614, 4.436, 4.727], [-3.077, 7.107, 4.724], [4.616, 4.44, 4.726], [3.076, 7.104, 4.727], [-1.54, 4.435, 4.727], [0.002, 7.103, 4.727], [-4.614, 6.215, 5.341], [3.076, 3.557, 5.347], [-3.077, 3.549, 5.352], [-1.54, 6.214, 5.341], [0.0, 8.878, 5.349], [4.611, 6.214, 5.351], [-0.001, 3.549, 5.349], [1.541, 6.214, 5.351], [-4.611, 6.213, 7.235], [-1.542, 6.213, 7.234], [3.076, 3.56, 7.247], [1.547, 6.217, 7.254], [4.606, 6.218, 7.254], [0.003, 8.871, 7.251], [-0.003, 3.542, 7.252], [-3.078, 3.54, 7.26], [-1.55, 7.986, 7.843], [1.549, 2.657, 7.845], [0.001, 5.33, 7.839], [-0.002, 0.001, 7.839], [-3.076, 5.327, 7.86], [-1.539, 2.656, 7.866], [1.537, 7.984, 7.865], [3.077, 5.329, 7.901], [-1.563, 7.997, 9.749], [1.562, 2.67, 9.752], [0.013, 5.296, 9.738], [-0.014, 10.625, 9.737], [-3.077, 5.284, 9.777], [-1.53, 2.683, 9.806], [1.529, 8.012, 9.806], [3.076, 5.306, 9.86], [0.022, 3.547, 10.326], [-0.023, 8.876, 10.326], [-1.53, 6.2, 10.336], [-4.626, 6.2, 10.334], [-3.078, 3.542, 10.382], [4.635, 6.208, 10.396], [1.517, 6.208, 10.396], [3.078, 3.544, 10.465], [-1.238, 6.074, 12.328], [-4.915, 6.075, 12.322], [-1.044, 9.075, 12.465], [1.012, 3.739, 12.483], [-1.301, 1.301, 12.473], [1.306, 6.623, 12.475], [-3.081, 3.749, 12.786], [-3.08, 7.326, 13.811], [3.067, 5.92, 15.083], [-5.266, 5.881, 15.238], [-0.901, 5.874, 15.255], [1.163, 3.613, 15.632], [-1.186, 8.932, 15.607], [1.088, 8.163, 14.871], [-1.098, 2.834, 14.872], [-3.092, 3.919, 16.176], [1.388, 5.213, 17.662], [4.817, 5.196, 17.596], [-3.076, 8.05, 17.805], [0.858, 8.101, 17.924], [-0.891, 2.777, 17.92], [-4.966, 5.691, 18.18], [-1.146, 5.704, 18.212], [3.024, 6.877, 19.622], [1.183, 1.954, 20.111], [-1.205, 7.313, 20.142]]}, "structure_relaxed_in_r2scan": {"lattice_angstrom": [[6.153, 5.329, 0.0], [-6.153, 5.329, 0.0], [-5.048, -0.386, 36.035]], "species": ["Y", "Y", "Y", "Ge", "Ge", "Ge", "Y", "Ge", "Y", "Y", "Ge", "Ge", "Si", "Si", "Si", "Si", "Si", "Si", "Si", "Si", "C", "C", "C", "C", "C", "C", "C", "C", "Si", "Si", "Si", "Si", "Si", "Si", "Si", "Si", "C", "C", "C", "C", "C", "C", "C", "C", "Si", "Si", "Si", "Si", "Si", "Si", "Si", "Si", "C", "C", "C", "C", "C", "C", "C", "C", "Si", "Si", "Si", "Si", "Si", "Si", "Si", "Si", "C", "C", "C", "C", "C", "C", "C", "C", "Si", "Si", "Si", "Si", "Si", "Si", "Si", "Si", "C", "C", "C", "C", "C", "C", "C", "C", "Si", "Si", "Si", "Si", "Si", "Si", "Si", "Si", "C", "C", "C", "C", "C", "C", "C", "C", "Si", "Si", "Si", "Si", "Si", "Si", "Si", "Si", "C", "C", "C", "C", "C", "C", "C", "C", "Si", "Si", "Si", "Si", "Si", "Si", "Si", "Si", "C", "C", "C", "C", "C", "C", "C", "C", "Si", "Si", "Si", "Si", "Si", "Si", "Si", "Si", "C", "C", "C", "C", "C", "C", "C", "C", "Ge", "Ge", "Y", "Y", "Ge", "Ge", "Y", "Ge", "Y", "Y", "Y", "Ge", "Ge", "Ge", "Ge", "Ge", "Ge", "Ge", "Y", "Y", "Y", "Ge", "Ge", "Ge", "Ge", "Ge"], "cartesian_positions_angstrom": [[1.979, 5.357, -15.611], [-2.041, 5.483, -15.538], [-0.168, 0.118, -15.441], [-2.253, 8.491, -15.064], [-0.015, 3.199, -15.04], [-4.314, 4.608, -13.04], [1.902, 2.308, -13.061], [4.368, 4.766, -12.96], [-0.03, 7.7, -13.137], [-2.013, 2.431, -13.009], [2.031, 5.594, -12.54], [-2.038, 5.544, -12.569], [-4.625, 4.459, -10.496], [-0.005, 1.844, -10.557], [4.626, 4.434, -10.435], [1.551, 4.503, -10.35], [-3.015, 7.059, -10.365], [-1.554, 4.498, -10.36], [3.002, 7.03, -10.335], [-0.001, 7.055, -10.37], [0.007, 8.891, -9.804], [-3.097, 3.541, -9.835], [3.09, 3.554, -9.806], [4.62, 6.219, -9.824], [-4.622, 6.227, -9.831], [0.0, 3.598, -9.796], [1.512, 6.216, -9.619], [-1.527, 6.22, -9.64], [-4.62, 6.226, -7.915], [4.621, 6.222, -7.903], [0.003, 8.896, -7.892], [-3.088, 3.554, -7.892], [0.001, 3.574, -7.885], [3.085, 3.559, -7.878], [1.527, 6.223, -7.788], [-1.533, 6.223, -7.804], [0.002, 0.014, -7.271], [-1.54, 2.671, -7.281], [1.539, 2.671, -7.276], [1.534, 8.013, -7.238], [-3.092, 5.33, -7.256], [-1.533, 8.012, -7.242], [3.089, 5.333, -7.245], [-0.004, 5.324, -7.199], [-3.086, 5.328, -5.354], [-1.536, 8.005, -5.346], [-1.54, 2.667, -5.364], [-0.002, 5.325, -5.326], [1.537, 8.006, -5.344], [0.0, 0.008, -5.362], [1.539, 2.666, -5.363], [3.085, 5.33, -5.348], [-4.617, 6.221, -4.729], [3.074, 3.554, -4.724], [-3.074, 3.555, -4.725], [-1.544, 6.222, -4.724], [-0.0, 8.891, -4.722], [4.618, 6.223, -4.729], [-0.0, 3.547, -4.723], [1.542, 6.222, -4.722], [-4.615, 6.217, -2.831], [3.077, 3.553, -2.831], [-3.077, 3.553, -2.831], [-1.538, 6.217, -2.831], [0.0, 8.882, -2.831], [4.615, 6.217, -2.831], [0.0, 3.553, -2.831], [1.538, 6.217, -2.831], [0.0, 1.776, -2.204], [1.538, 4.441, -2.204], [-4.615, 4.441, -2.204], [-3.077, 7.105, -2.204], [4.615, 4.441, -2.204], [3.077, 7.105, -2.204], [-1.538, 4.441, -2.204], [0.0, 7.105, -2.204], [0.0, 1.776, -0.317], [1.538, 4.441, -0.317], [-4.615, 4.441, -0.317], [-3.077, 7.105, -0.317], [4.615, 4.441, -0.317], [3.077, 7.105, -0.317], [-1.538, 4.441, -0.317], [0.0, 7.105, -0.317], [-3.077, 5.329, 0.307], [-1.538, 7.993, 0.307], [-1.538, 2.664, 0.307], [0.0, 5.329, 0.307], [1.538, 7.993, 0.307], [0.0, 0.0, 0.307], [1.538, 2.664, 0.307], [3.077, 5.329, 0.307], [-3.077, 5.329, 2.2], [-1.538, 7.993, 2.2], [-1.538, 2.664, 2.2], [0.0, 5.329, 2.2], [1.538, 7.993, 2.2], [0.0, 0.0, 2.2], [1.538, 2.664, 2.2], [3.077, 5.329, 2.2], [0.0, 1.776, 2.831], [1.538, 4.441, 2.831], [-4.615, 4.441, 2.831], [-3.077, 7.105, 2.831], [4.615, 4.441, 2.831], [3.077, 7.105, 2.831], [-1.538, 4.441, 2.831], [0.0, 7.105, 2.831], [-0.003, 1.771, 4.726], [1.537, 4.438, 4.725], [-4.614, 4.434, 4.725], [-3.077, 7.104, 4.723], [4.616, 4.438, 4.725], [3.076, 7.102, 4.725], [-1.54, 4.434, 4.725], [0.002, 7.1, 4.726], [-4.614, 6.212, 5.34], [3.076, 3.554, 5.346], [-3.077, 3.548, 5.35], [-1.54, 6.212, 5.34], [-0.001, 8.875, 5.346], [4.611, 6.211, 5.348], [0.0, 3.546, 5.347], [1.542, 6.211, 5.348], [-4.61, 6.206, 7.231], [-1.544, 6.205, 7.231], [3.076, 3.558, 7.241], [1.544, 6.214, 7.248], [4.608, 6.214, 7.247], [0.005, 8.868, 7.244], [-0.006, 3.539, 7.245], [-3.077, 3.535, 7.253], [-1.552, 7.982, 7.841], [1.55, 2.653, 7.843], [-0.0, 5.325, 7.838], [-0.002, -0.004, 7.837], [-3.077, 5.32, 7.864], [-1.538, 2.65, 7.867], [1.536, 7.979, 7.866], [3.076, 5.325, 7.9], [-1.562, 7.978, 9.733], [1.559, 2.652, 9.736], [0.008, 5.286, 9.728], [-0.009, 10.616, 9.726], [-3.077, 5.268, 9.774], [-1.536, 2.67, 9.792], [1.534, 7.999, 9.79], [3.075, 5.305, 9.843], [0.017, 3.533, 10.329], [-0.02, 8.862, 10.325], [-1.529, 6.187, 10.342], [-4.626, 6.187, 10.338], [-3.078, 3.524, 10.386], [4.638, 6.2, 10.406], [1.513, 6.2, 10.402], [3.075, 3.538, 10.482], [-1.192, 6.061, 12.307], [-4.956, 6.048, 12.299], [-1.167, 9.079, 12.364], [1.129, 3.728, 12.39], [-1.324, 1.295, 12.452], [1.343, 6.607, 12.443], [-3.078, 3.818, 12.751], [-3.079, 7.195, 13.769], [3.056, 5.99, 15.069], [-5.305, 5.891, 15.2], [-0.855, 5.888, 15.233], [1.172, 3.634, 15.594], [-1.201, 8.948, 15.563], [1.076, 8.203, 14.802], [-1.078, 2.887, 14.78], [-3.085, 3.937, 16.068], [1.371, 5.285, 17.623], [4.881, 5.26, 17.521], [-3.074, 8.13, 17.797], [0.849, 8.176, 17.917], [-0.89, 2.845, 17.918], [-4.912, 5.755, 18.137], [-1.159, 5.782, 18.213], [3.016, 6.942, 19.574], [1.175, 2.008, 20.068], [-1.237, 7.404, 20.138]]}}, {"contact_face": "(10-10)", "contact_strains_percent": [2.2, -2.5], "area_angstrom2": 57.4, "formula": "C63Ge27Si64Y18", "electron_barrier_eV": 2.73, "hole_barrier_eV": 0.18, "interface_energy_J_per_m2": 1.81, "rough_electron_barrier_at_the_opposite_face_eV": 0.77, "k_mesh": [4, 4, 1], "largest_force_eV_per_angstrom": 0.058, "relaxation_settled": true, "thickest_mixed_layer_angstrom": 0.3, "contact_atoms": 45, "contact_atoms_over_3.6_angstrom_from_the_semiconductors": 34, "structure_from_the_learned_potential": {"lattice_angstrom": [[6.153, 5.329, 0.0], [-7.692, 2.664, 0.0], [-0.23, -0.992, 41.042]], "species": ["Ge", "Ge", "Ge", "Ge", "Y", "Y", "Y", "Y", "Ge", "Si", "Ge", "Ge", "Si", "Si", "Si", "Si", "Si", "Si", "Si", "C", "C", "C", "C", "C", "C", "C", "Si", "Si", "Si", "Si", "Si", "Si", "Si", "C", "C", "C", "C", "C", "C", "C", "Si", "Si", "Si", "Si", "Si", "Si", "Si", "C", "C", "C", "C", "C", "C", "C", "Si", "Si", "Si", "Si", "Si", "Si", "Si", "C", "C", "C", "C", "C", "C", "C", "Si", "Si", "Si", "Si", "Si", "Si", "Si", "C", "C", "C", "C", "C", "C", "C", "Si", "Si", "Si", "Si", "Si", "Si", "Si", "C", "C", "C", "C", "C", "C", "C", "Si", "Si", "Si", "Si", "Si", "Si", "Si", "C", "C", "C", "C", "C", "C", "C", "Si", "Si", "Si", "Si", "Si", "Si", "Si", "C", "C", "C", "C", "C", "C", "C", "Si", "Si", "Si", "Si", "Si", "Si", "Si", "C", "C", "C", "C", "C", "C", "C", "Y", "Y", "Y", "Ge", "Ge", "Ge", "Ge", "Y", "Y", "Y", "Ge", "Ge", "Ge", "Ge", "Y", "Y", "Ge", "Ge", "Ge", "Ge", "Ge", "Ge", "Y", "Y", "Y", "Y", "Ge", "Ge", "Ge", "Ge", "Y", "Y", "Ge", "Ge"], "cartesian_positions_angstrom": [[1.005, 5.936, -15.32], [4.836, 4.65, -15.392], [-3.704, 4.875, -15.033], [0.162, 3.454, -14.913], [-6.352, 3.281, -14.786], [-2.539, 1.992, -14.684], [-1.281, 5.307, -13.153], [2.471, 3.973, -13.145], [5.157, 5.293, -12.914], [-0.193, 2.274, -12.693], [-3.988, 3.902, -12.781], [1.529, 6.755, -12.43], [4.649, 4.488, -10.464], [-4.583, 4.432, -10.423], [-0.013, 1.836, -10.388], [-1.524, 4.391, -10.404], [1.476, 4.468, -10.389], [0.067, 7.094, -10.374], [-3.157, 1.757, -10.342], [3.094, 3.569, -9.876], [-6.147, 3.565, -9.835], [-1.526, 6.228, -9.841], [-1.557, 0.907, -9.804], [-3.08, 3.538, -9.756], [-0.004, 3.559, -9.684], [1.523, 6.188, -9.628], [3.083, 3.561, -7.907], [-1.532, 6.221, -7.897], [-6.144, 3.557, -7.892], [-1.546, 0.891, -7.88], [-3.079, 3.546, -7.861], [-0.003, 3.555, -7.831], [1.53, 6.21, -7.789], [-3.073, 5.336, -7.284], [-7.689, 2.671, -7.284], [1.554, 2.666, -7.27], [3.086, 5.318, -7.247], [-1.543, 2.658, -7.243], [-4.62, 2.672, -7.238], [-0.019, 5.33, -7.224], [-4.616, 2.672, -5.341], [-3.074, 5.334, -5.362], [-1.54, 2.66, -5.345], [-0.009, 5.33, -5.335], [0.003, 0.002, -5.362], [1.547, 2.665, -5.356], [3.084, 5.322, -5.344], [-6.156, 3.555, -4.725], [3.08, 3.549, -4.723], [-3.075, 3.558, -4.725], [-1.543, 6.223, -4.723], [-1.535, 0.885, -4.724], [0.002, 3.549, -4.725], [1.54, 6.216, -4.724], [-6.153, 3.553, -2.831], [3.077, 3.553, -2.831], [-3.077, 3.553, -2.831], [-1.538, 6.217, -2.831], [-1.538, 0.888, -2.831], [0.0, 3.553, -2.831], [1.538, 6.217, -2.831], [0.0, 1.776, -2.204], [1.538, 4.441, -2.204], [-4.615, 4.441, -2.204], [4.615, 4.441, -2.204], [-3.077, 1.776, -2.204], [-1.538, 4.441, -2.204], [0.0, 7.105, -2.204], [0.0, 1.776, -0.317], [1.538, 4.441, -0.317], [-4.615, 4.441, -0.317], [4.615, 4.441, -0.317], [-3.077, 1.776, -0.317], [-1.538, 4.441, -0.317], [0.0, 7.105, -0.317], [-4.615, 2.664, 0.307], [-3.077, 5.329, 0.307], [-1.538, 2.664, 0.307], [0.0, 5.329, 0.307], [0.0, 0.0, 0.307], [1.538, 2.664, 0.307], [3.077, 5.329, 0.307], [-4.615, 2.664, 2.2], [-3.077, 5.329, 2.2], [-1.538, 2.664, 2.2], [0.0, 5.329, 2.2], [0.0, 0.0, 2.2], [1.538, 2.664, 2.2], [3.077, 5.329, 2.2], [0.0, 1.776, 2.831], [1.538, 4.441, 2.831], [-4.615, 4.441, 2.831], [4.615, 4.441, 2.831], [-3.077, 1.776, 2.831], [-1.538, 4.441, 2.831], [0.0, 7.105, 2.831], [0.0, 1.774, 4.726], [1.539, 4.441, 4.725], [-4.617, 4.432, 4.727], [4.619, 4.44, 4.728], [-3.073, 1.774, 4.73], [-1.544, 4.444, 4.728], [-0.003, 7.1, 4.728], [-6.157, 3.542, 5.347], [3.08, 3.546, 5.335], [-3.078, 3.55, 5.352], [-1.541, 6.217, 5.361], [-1.532, 0.887, 5.351], [-0.006, 3.556, 5.334], [1.539, 6.218, 5.347], [-0.017, 3.564, 7.226], [3.086, 3.541, 7.225], [1.541, 6.224, 7.249], [-3.078, 3.546, 7.259], [-6.165, 3.528, 7.254], [-1.52, 0.88, 7.26], [-1.538, 6.224, 7.281], [1.524, 2.662, 7.777], [3.08, 5.32, 7.808], [0.008, 5.328, 7.852], [-1.538, 2.663, 7.862], [-3.076, 5.313, 7.872], [-4.611, 2.671, 7.877], [-0.001, -0.003, 7.909], [1.482, 2.666, 9.639], [3.076, 5.28, 9.703], [0.052, 5.358, 9.779], [-1.517, 2.617, 9.791], [-3.096, 5.339, 9.803], [-4.636, 2.699, 9.826], [6.143, 5.324, 9.934], [3.028, 3.534, 10.312], [1.581, 6.232, 10.355], [0.018, 3.556, 10.394], [-1.52, 6.182, 10.412], [-1.596, 0.862, 10.405], [-6.157, 3.603, 10.414], [-3.053, 3.526, 10.49], [-1.46, 4.53, 12.099], [-3.161, 1.346, 12.154], [2.096, 2.507, 12.239], [-3.218, 6.19, 13.944], [0.868, 4.822, 13.972], [-0.286, 2.355, 14.075], [-3.902, 3.649, 14.189], [-6.629, 2.292, 14.393], [2.226, 2.984, 16.069], [-1.578, 4.324, 16.046], [4.852, 4.505, 16.197], [1.152, 5.865, 16.198], [-0.415, 1.596, 16.488], [-4.197, 3.004, 16.641], [3.353, 6.179, 18.164], [-0.507, 7.501, 18.162], [-3.337, 5.493, 18.16], [0.529, 4.265, 18.166], [-0.37, 1.65, 19.755], [-4.233, 2.97, 19.768], [4.927, 4.505, 20.12], [1.076, 5.844, 20.148], [-1.592, 4.357, 20.302], [2.259, 3.032, 20.294], [3.413, 6.335, 22.018], [-0.45, 7.673, 22.022], [-0.085, 2.484, 22.164], [-3.94, 3.795, 22.185], [0.775, 4.988, 22.611], [-3.084, 6.26, 22.516], [-1.662, 4.114, 24.125], [2.16, 2.819, 24.107], [-0.658, 0.841, 24.172], [-4.514, 2.074, 24.156]]}, "structure_relaxed_in_r2scan": {"lattice_angstrom": [[6.153, 5.329, 0.0], [-7.692, 2.664, 0.0], [-0.17, -0.927, 41.073]], "species": ["Ge", "Ge", "Ge", "Ge", "Y", "Y", "Y", "Y", "Ge", "Si", "Ge", "Ge", "Si", "Si", "Si", "Si", "Si", "Si", "Si", "C", "C", "C", "C", "C", "C", "C", "Si", "Si", "Si", "Si", "Si", "Si", "Si", "C", "C", "C", "C", "C", "C", "C", "Si", "Si", "Si", "Si", "Si", "Si", "Si", "C", "C", "C", "C", "C", "C", "C", "Si", "Si", "Si", "Si", "Si", "Si", "Si", "C", "C", "C", "C", "C", "C", "C", "Si", "Si", "Si", "Si", "Si", "Si", "Si", "C", "C", "C", "C", "C", "C", "C", "Si", "Si", "Si", "Si", "Si", "Si", "Si", "C", "C", "C", "C", "C", "C", "C", "Si", "Si", "Si", "Si", "Si", "Si", "Si", "C", "C", "C", "C", "C", "C", "C", "Si", "Si", "Si", "Si", "Si", "Si", "Si", "C", "C", "C", "C", "C", "C", "C", "Si", "Si", "Si", "Si", "Si", "Si", "Si", "C", "C", "C", "C", "C", "C", "C", "Y", "Y", "Y", "Ge", "Ge", "Ge", "Ge", "Y", "Y", "Y", "Ge", "Ge", "Ge", "Ge", "Y", "Y", "Ge", "Ge", "Ge", "Ge", "Ge", "Ge", "Y", "Y", "Y", "Y", "Ge", "Ge", "Ge", "Ge", "Y", "Y", "Ge", "Ge"], "cartesian_positions_angstrom": [[0.912, 5.876, -15.241], [4.715, 4.545, -15.293], [-3.756, 4.747, -15.08], [0.132, 3.364, -14.935], [-6.45, 3.229, -14.814], [-2.603, 1.912, -14.678], [-1.403, 5.175, -13.249], [2.403, 3.961, -13.179], [5.169, 5.192, -12.863], [-0.386, 2.269, -12.71], [-4.228, 3.89, -12.82], [1.494, 6.738, -12.431], [4.673, 4.497, -10.425], [-4.563, 4.439, -10.415], [-0.002, 1.854, -10.393], [-1.506, 4.423, -10.48], [1.501, 4.475, -10.409], [0.078, 7.092, -10.367], [-3.148, 1.764, -10.336], [3.119, 3.575, -9.869], [-6.137, 3.576, -9.847], [-1.507, 6.244, -9.811], [-1.544, 0.924, -9.797], [-3.06, 3.549, -9.769], [0.009, 3.575, -9.708], [1.536, 6.19, -9.626], [3.098, 3.564, -7.905], [-1.521, 6.23, -7.892], [-6.138, 3.565, -7.895], [-1.537, 0.904, -7.874], [-3.062, 3.555, -7.875], [0.006, 3.568, -7.854], [1.539, 6.21, -7.794], [-3.062, 5.339, -7.278], [-7.68, 2.681, -7.276], [1.56, 2.675, -7.275], [3.097, 5.324, -7.246], [-1.532, 2.669, -7.246], [-4.608, 2.678, -7.246], [-0.009, 5.335, -7.222], [-4.612, 2.675, -5.348], [-3.069, 5.335, -5.361], [-1.535, 2.666, -5.348], [-0.004, 5.332, -5.337], [0.007, 0.008, -5.36], [1.551, 2.668, -5.36], [3.089, 5.325, -5.345], [-6.15, 3.559, -4.73], [3.084, 3.552, -4.729], [-3.071, 3.56, -4.729], [-1.538, 6.226, -4.728], [-1.532, 0.891, -4.728], [0.007, 3.553, -4.729], [1.545, 6.22, -4.73], [-6.153, 3.553, -2.831], [3.077, 3.553, -2.831], [-3.077, 3.553, -2.831], [-1.538, 6.217, -2.831], [-1.538, 0.888, -2.831], [0.0, 3.553, -2.831], [1.538, 6.217, -2.831], [0.0, 1.776, -2.204], [1.538, 4.441, -2.204], [-4.615, 4.441, -2.204], [4.615, 4.441, -2.204], [-3.077, 1.776, -2.204], [-1.538, 4.441, -2.204], [0.0, 7.105, -2.204], [0.0, 1.776, -0.317], [1.538, 4.441, -0.317], [-4.615, 4.441, -0.317], [4.615, 4.441, -0.317], [-3.077, 1.776, -0.317], [-1.538, 4.441, -0.317], [0.0, 7.105, -0.317], [-4.615, 2.664, 0.307], [-3.077, 5.329, 0.307], [-1.538, 2.664, 0.307], [0.0, 5.329, 0.307], [0.0, 0.0, 0.307], [1.538, 2.664, 0.307], [3.077, 5.329, 0.307], [-4.615, 2.664, 2.2], [-3.077, 5.329, 2.2], [-1.538, 2.664, 2.2], [0.0, 5.329, 2.2], [0.0, 0.0, 2.2], [1.538, 2.664, 2.2], [3.077, 5.329, 2.2], [0.0, 1.776, 2.831], [1.538, 4.441, 2.831], [-4.615, 4.441, 2.831], [4.615, 4.441, 2.831], [-3.077, 1.776, 2.831], [-1.538, 4.441, 2.831], [0.0, 7.105, 2.831], [0.005, 1.771, 4.726], [1.544, 4.44, 4.726], [-4.612, 4.431, 4.727], [4.625, 4.44, 4.728], [-3.07, 1.772, 4.731], [-1.54, 4.443, 4.728], [0.002, 7.099, 4.727], [-6.151, 3.54, 5.344], [3.087, 3.546, 5.331], [-3.072, 3.547, 5.349], [-1.535, 6.216, 5.358], [-1.528, 0.886, 5.35], [-0.001, 3.553, 5.331], [1.542, 6.216, 5.345], [-0.007, 3.56, 7.218], [3.095, 3.543, 7.22], [1.55, 6.22, 7.245], [-3.071, 3.544, 7.251], [-6.158, 3.522, 7.245], [-1.514, 0.876, 7.258], [-1.529, 6.221, 7.274], [1.535, 2.656, 7.772], [3.087, 5.319, 7.816], [0.016, 5.322, 7.855], [-1.528, 2.664, 7.859], [-3.067, 5.31, 7.867], [-4.603, 2.667, 7.874], [0.008, -0.007, 7.914], [1.504, 2.655, 9.612], [3.086, 5.273, 9.705], [0.064, 5.351, 9.765], [-1.494, 2.608, 9.769], [-3.096, 5.334, 9.786], [-4.636, 2.686, 9.806], [6.157, 5.32, 9.913], [3.041, 3.528, 10.309], [1.579, 6.219, 10.363], [0.046, 3.542, 10.407], [-1.515, 6.182, 10.408], [-1.575, 0.857, 10.401], [-6.146, 3.596, 10.42], [-3.042, 3.511, 10.49], [-1.466, 4.524, 12.028], [-3.144, 1.438, 12.08], [1.994, 2.572, 12.182], [-3.232, 6.191, 13.953], [0.8, 4.82, 14.007], [-0.349, 2.382, 14.092], [-3.946, 3.713, 14.174], [-6.655, 2.324, 14.292], [2.21, 3.041, 16.07], [-1.618, 4.352, 16.047], [4.85, 4.55, 16.18], [1.148, 5.884, 16.183], [-0.433, 1.63, 16.489], [-4.246, 3.012, 16.603], [3.32, 6.192, 18.192], [-0.528, 7.516, 18.167], [-3.34, 5.649, 18.199], [0.474, 4.303, 18.17], [-0.414, 1.713, 19.74], [-4.27, 2.994, 19.839], [4.943, 4.545, 20.172], [1.075, 5.836, 20.15], [-1.619, 4.382, 20.368], [2.248, 3.046, 20.335], [3.384, 6.353, 22.034], [-0.465, 7.682, 22.024], [-0.09, 2.432, 22.206], [-3.945, 3.792, 22.252], [0.735, 4.966, 22.593], [-3.115, 6.269, 22.569], [-1.666, 4.112, 24.153], [2.134, 2.816, 24.138], [-0.732, 0.78, 24.164], [-4.612, 2.001, 24.168]]}}], "notes_on_the_results": {"notes": ["at hole barriers under 0.48 eV the Fermi level is inside r²SCAN's own valence band, whose holes may hold the barrier up", "the search could add or remove atoms at the chemical potentials given, as if from a reservoir, and the interface energy includes what that gained; had the two crystals been their only source, with pure elements left over, the same cells would give 1.95 J/m², or less if those elements reacted in turn"]}, "run_times": ["structure search with the learned potential PET-MAD, 2 runs (172 to 182 atoms): 503 to 601 s each on 16 vCPUs (Intel Xeon).", "r²SCAN relaxation in our DFT code, 2 runs (172 to 182 atoms): 181 to 184 s each on 16 vCPUs (Intel Xeon).", "r²SCAN single point in our DFT code (182 atoms): 1,252 s on 16 vCPUs (Intel Xeon).", "r²SCAN single point in our DFT code (172 atoms): 266 s on 16 vCPUs (Intel Xeon)."]}